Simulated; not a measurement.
{"material": "amorphous Y₂O₃ on GaAs", "family": "amorphous oxides melted in DFT on cubic channels", "design": {"channel": "GaAs", "host": "Y", "guest": null, "share": 0.4, "nitrogen": 0}, "what": "one periodic stack of amorphous Y₂O₃ and GaAs(001), with two interfaces", "formula": "Ga48Y50As40O87", "method": "A stack is periodic, with two abrupt interfaces on GaAs(001), and has no native oxide, interlayer, hydrogen or fixed charge. Both of the channel's faces end in Ga. The insulator has just enough extra anions to take the electrons of the faces' cut bonds. The insulator was first melted and quenched between the faces by the learned potential PET-MAD. It was melted again by Langevin dynamics in r²SCAN (420 eV, Γ point, steps of 3 fs, every mass set to 25 u), for 3.6 ps at 4500 K, and cooled over 8.1 ps. The channel was held as the potential had left it, and its outer three planes were freed below 1100 K. Then r²SCAN relaxed it for up to about eight steps at one k-point, with the channel's inner planes held, and lined up the two sides by the potentials at their atoms. The insulator's edges are medians over 6 cells of the glass alone, which PET-MAD quenched and r²SCAN relaxed. They are from PBE0 with 1/ε∞ of exact exchange, in one snapshot of PET-MAD's zero-point and 300 K vibrations. The channel's edges are HSE06's at r²SCAN's lattice, with the valence edge raised as spin–orbit coupling raises r²SCAN's. The code is our DFT code, but for the channel's lattice and spin–orbit shift and the glass's ε∞, which are VASP's.", "check_against_measurements": {"summary": "This method failed its check, on eight pairs whose measured values were already known, all by internal photoemission in one group. The insulator's conduction edge over the channel's valence edge was 0.46 eV off about its mean miss (root mean square), where 0.35 was asked. The same stacks gave about 0.6 without the DFT melt, and one value for every pair would give 0.22. The edge lay 0.4 eV too low on silicon, on average, with ZrO₂'s 0.9 eV too low, and 0.4 eV too high on Ge and GaAs. Barriers for holes weren't scored. The channel's gap, which the barrier for electrons subtracts, is unchecked, as are the density, the permittivity and the bonds.", "properties": {}}, "caveats": ["The channel's faces keep much of the shape that the potential gave them. In trials, about three quarters of silicon's bonds to the insulator outlasted the DFT melt, and a third of Ge's and GaAs's. A silica-rich glass may melt only in part, as half or more of a silica layer's bonds outlasted it too.", "A stack has a gap if r²SCAN gives it over 0.3 eV at its one k-point. The others are averaged in, and the mean is unsound if they are the majority.", "By our own rule, a cell is partly crystallised if its cations' strongest Bragg peak is over half a perfect crystal's. Glassy ones have 0.15 to 0.4 of it, and some lie between.", "The hybrid's gaps of these glasses can miss those of real films by about 2 eV either way. Silica's is 9.9 eV against a measured 8.9 (Afanas'ev and Stesmans, 2000)."], "this_stack": {"electron_barrier_ev": 1.608, "hole_barrier_ev": 2.625, "r2scan_gap_at_one_k_point_ev": 1.724}, "mean_of_all_stacks": {"electron_barrier_ev": 1.444, "hole_barrier_ev": 2.788, "percent_with_a_gap": 100.0}, "partly_crystallised": false, "strongest_bragg_peak_of_the_cations": 0.217, "mean_atom_of_the_channel_faces": {"bonds_to_insulator_anions": 1.938, "bonds_to_insulator_cations": 0.0, "bonds_along_the_face": 0.0, "share_with_under_four_bonds": 0.062}, "largest_force_left_ev_angstrom": 0.027, "without_the_dft_melt": {"electron_barrier_ev": 1.758, "hole_barrier_ev": 2.475}, "share_of_face_bonds_that_outlasted_the_dft_melt": 0.52, "share_of_insulator_bonds_that_outlasted_it": 0.16, "oxygen_oxygen_bonds": 0, "structure_from_learned_potential": {"lattice_angstrom": [[11.336, 0.0, 0.0], [0.0, 11.336, 0.0], [0.0, 0.0, 32.852]], "sites_fractional": [["Ga", 0.9631, 0.0047, 0.4447], ["Ga", 0.2697, 0.2873, 0.4332], ["Ga", 0.9813, 0.4989, 0.4193], ["Ga", 0.2354, 0.7827, 0.4476], ["Ga", 0.4786, 0.9624, 0.4337], ["Ga", 0.7641, 0.2887, 0.4258], ["Ga", 0.478, 0.4881, 0.433], ["Ga", 0.7741, 0.7562, 0.4291], ["As", 0.1286, 0.3771, 0.3855], ["As", 0.375, 0.1247, 0.3945], ["As", 0.1131, 0.8901, 0.3971], ["As", 0.3565, 0.6333, 0.396], ["As", 0.6158, 0.3869, 0.3851], ["As", 0.8692, 0.1288, 0.3922], ["As", 0.6212, 0.8636, 0.3899], ["As", 0.8739, 0.6353, 0.3794], ["Ga", 0.0009, 0.2467, 0.3458], ["Ga", 0.2475, 0.0022, 0.3488], ["Ga", 0.0098, 0.7614, 0.3448], ["Ga", 0.2529, 0.5066, 0.3457], ["Ga", 0.4976, 0.2469, 0.3459], ["Ga", 0.7461, 0.9986, 0.347], ["Ga", 0.4916, 0.7407, 0.3474], ["Ga", 0.7461, 0.5014, 0.3421], ["As", 0.125, 0.125, 0.3019], ["As", 0.375, 0.375, 0.3019], ["As", 0.125, 0.625, 0.3019], ["As", 0.375, 0.875, 0.3019], ["As", 0.625, 0.125, 0.3019], ["As", 0.875, 0.375, 0.3019], ["As", 0.625, 0.625, 0.3019], ["As", 0.875, 0.875, 0.3019], ["Ga", 0.0, 0.0, 0.2588], ["Ga", 0.25, 0.25, 0.2588], ["Ga", 0.0, 0.5, 0.2588], ["Ga", 0.25, 0.75, 0.2588], ["Ga", 0.5, 0.0, 0.2588], ["Ga", 0.75, 0.25, 0.2588], ["Ga", 0.5, 0.5, 0.2588], ["Ga", 0.75, 0.75, 0.2588], ["As", 0.125, 0.375, 0.2157], ["As", 0.375, 0.125, 0.2157], ["As", 0.125, 0.875, 0.2157], ["As", 0.375, 0.625, 0.2157], ["As", 0.625, 0.375, 0.2157], ["As", 0.875, 0.125, 0.2157], ["As", 0.625, 0.875, 0.2157], ["As", 0.875, 0.625, 0.2157], ["Ga", 0.0, 0.25, 0.1725], ["Ga", 0.25, 0.0, 0.1725], ["Ga", 0.0, 0.75, 0.1725], ["Ga", 0.25, 0.5, 0.1725], ["Ga", 0.5, 0.25, 0.1725], ["Ga", 0.75, 0.0, 0.1725], ["Ga", 0.5, 0.75, 0.1725], ["Ga", 0.75, 0.5, 0.1725], ["As", 0.125, 0.125, 0.1294], ["As", 0.375, 0.375, 0.1294], ["As", 0.125, 0.625, 0.1294], ["As", 0.375, 0.875, 0.1294], ["As", 0.625, 0.125, 0.1294], ["As", 0.875, 0.375, 0.1294], ["As", 0.625, 0.625, 0.1294], ["As", 0.875, 0.875, 0.1294], ["Ga", 0.9995, 0.9993, 0.0873], ["Ga", 0.2509, 0.2509, 0.0854], ["Ga", 0.9972, 0.5055, 0.0852], ["Ga", 0.2449, 0.7571, 0.0865], ["Ga", 0.4923, 0.0063, 0.0842], ["Ga", 0.7434, 0.2545, 0.0857], ["Ga", 0.5086, 0.4964, 0.0857], ["Ga", 0.751, 0.7463, 0.0829], ["As", 0.1348, 0.3906, 0.0445], ["As", 0.3617, 0.1262, 0.037], ["As", 0.1212, 0.8813, 0.0411], ["As", 0.3777, 0.6285, 0.0463], ["As", 0.6294, 0.3769, 0.0368], ["As", 0.8739, 0.1284, 0.0466], ["As", 0.6269, 0.8864, 0.0407], ["As", 0.8781, 0.6191, 0.035], ["Ga", 0.0029, 0.2609, 0.0097], ["Ga", 0.1924, 0.0381, 0.9933], ["Ga", 0.9912, 0.7687, 0.9952], ["Ga", 0.276, 0.4994, 0.9996], ["Ga", 0.4763, 0.2687, 0.9964], ["Ga", 0.7761, 0.9956, 0.9992], ["Ga", 0.4892, 0.7629, 0.0054], ["Ga", 0.7878, 0.4664, 0.9878], ["Y", 0.0986, 0.7104, 0.8218], ["Y", 0.1862, 0.396, 0.6098], ["O", 0.206, 0.5894, 0.626], ["Y", 0.4175, 0.882, 0.5296], ["O", 0.5558, 0.2024, 0.6254], ["O", 0.3709, 0.8665, 0.462], ["Y", 0.3802, 0.1743, 0.5888], ["Y", 0.7453, 0.6871, 0.6858], ["O", 0.6791, 0.2082, 0.777], ["O", 0.4588, 0.7572, 0.952], ["O", 0.3239, 0.2973, 0.638], ["O", 0.5649, 0.0011, 0.4792], ["O", 0.5912, 0.8185, 0.5399], ["Y", 0.6314, 0.3793, 0.7388], ["Y", 0.6098, 0.3645, 0.9092], ["O", 0.803, 0.3465, 0.8825], ["Y", 0.4276, 0.4742, 0.5317], ["Y", 0.3232, 0.4275, 0.7479], ["O", 0.7559, 0.042, 0.9467], ["O", 0.6833, 0.572, 0.7414], ["O", 0.3668, 0.3776, 0.9759], ["Y", 0.8977, 0.9051, 0.9157], ["Y", 0.8753, 0.1883, 0.5548], ["O", 0.8964, 0.8166, 0.6792], ["O", 0.4298, 0.9989, 0.8859], ["O", 0.1133, 0.3115, 0.8943], ["O", 0.9093, 0.5719, 0.7023], ["O", 0.9592, 0.2173, 0.8201], ["O", 0.1293, 0.7873, 0.6959], ["O", 0.7114, 0.1061, 0.5364], ["O", 0.1789, 0.2263, 0.5687], ["O", 0.24, 0.9622, 0.9469], ["O", 0.8243, 0.9986, 0.7787], ["O", 0.9006, 0.3473, 0.9735], ["Y", 0.4398, 0.2444, 0.8192], ["O", 0.9172, 0.7444, 0.7783], ["Y", 0.4267, 0.1687, 0.6804], ["O", 0.2393, 0.4873, 0.5474], ["O", 0.226, 0.4992, 0.8586], ["O", 0.2773, 0.0519, 0.7014], ["Y", 0.8887, 0.1734, 0.7519], ["O", 0.547, 0.534, 0.4817], ["Y", 0.992, 0.8731, 0.7367], ["O", 0.8658, 0.407, 0.4435], ["Y", 0.2734, 0.7197, 0.7355], ["O", 0.4791, 0.4994, 0.8933], ["O", 0.1661, 0.7744, 0.4994], ["Y", 0.5418, 0.8909, 0.664], ["Y", 0.623, 0.0141, 0.7596], ["O", 0.0095, 0.4415, 0.6339], ["O", 0.7405, 0.6219, 0.8232], ["O", 0.3862, 0.3734, 0.4595], ["O", 0.5527, 0.2215, 0.949], ["O", 0.8493, 0.8158, 0.5482], ["Y", 0.1823, 0.691, 0.5683], ["O", 0.86, 0.8784, 0.4585], ["O", 0.7692, 0.7499, 0.8941], ["Y", 0.4063, 0.8891, 0.832], ["Y", 0.0301, 0.6602, 0.6584], ["Y", 0.5974, 0.0673, 0.9071], ["O", 0.4614, 0.4432, 0.7953], ["O", 0.4347, 0.0628, 0.7882], ["Y", 0.8887, 0.4893, 0.5831], ["O", 0.254, 0.7562, 0.8636], ["O", 0.7006, 0.9224, 0.6271], ["Y", 0.2387, 0.7638, 0.9296], ["Y", 0.0237, 0.0248, 0.8292], ["O", 0.1722, 0.2691, 0.4775], ["Y", 0.175, 0.1215, 0.5162], ["Y", 0.8911, 0.8757, 0.6116], ["Y", 0.6586, 0.6882, 0.5834], ["O", 0.588, 0.0607, 0.6947], ["O", 0.786, 0.663, 0.475], ["Y", 0.7897, 0.8389, 0.8276], ["O", 0.4042, 0.7366, 0.7833], ["Y", 0.0914, 0.4358, 0.5066], ["O", 0.0889, 0.161, 0.9743], ["Y", 0.2362, 0.9151, 0.6531], ["Y", 0.8655, 0.5568, 0.7698], ["Y", 0.8363, 0.5584, 0.8751], ["Y", 0.3753, 0.5903, 0.8346], ["Y", 0.866, 0.3808, 0.6774], ["O", 0.8956, 0.0651, 0.6029], ["O", 0.7114, 0.512, 0.5563], ["O", 0.4571, 0.298, 0.7273], ["O", 0.5852, 0.7028, 0.6445], ["Y", 0.5827, 0.6728, 0.9095], ["O", 0.2423, 0.2762, 0.786], ["O", 0.8313, 0.6533, 0.62], ["O", 0.0452, 0.5728, 0.4635], ["O", 0.0861, 0.8134, 0.6108], ["Y", 0.2502, 0.0924, 0.8946], ["O", 0.974, 0.848, 0.8527], ["Y", 0.733, 0.4819, 0.4911], ["O", 0.4918, 0.3049, 0.5507], ["O", 0.0488, 0.0598, 0.7569], ["Y", 0.9626, 0.7259, 0.5007], ["O", 0.0461, 0.768, 0.9421], ["O", 0.9331, 0.3651, 0.5326], ["O", 0.9943, 0.0641, 0.4963], ["O", 0.3643, 0.0726, 0.5296], ["O", 0.682, 0.2928, 0.4746], ["O", 0.3542, 0.5626, 0.703], ["O", 0.6762, 0.4117, 0.6729], ["O", 0.5929, 0.2204, 0.8638], ["Y", 0.2402, 0.0818, 0.7653], ["O", 0.238, 0.5741, 0.952], ["Y", 0.7311, 0.1143, 0.6419], ["Y", 0.2878, 0.4115, 0.9118], ["O", 0.2113, 0.5741, 0.7789], ["Y", 0.6117, 0.3777, 0.6088], ["O", 0.0131, 0.5965, 0.5469], ["O", 0.3515, 0.7689, 0.5775], ["O", 0.2152, 0.0341, 0.8337], ["O", 0.9775, 0.5293, 0.83], ["O", 0.873, 0.8741, 0.983], ["O", 0.6071, 0.8792, 0.8068], ["Y", 0.9609, 0.2343, 0.9181], ["Y", 0.7677, 0.1954, 0.8368], ["Y", 0.5608, 0.1801, 0.5047], ["O", 0.3881, 0.0159, 0.627], ["O", 0.8454, 0.3695, 0.7464], ["O", 0.494, 0.5359, 0.5907], ["O", 0.5024, 0.7253, 0.8563], ["O", 0.7947, 0.3056, 0.6046], ["O", 0.8502, 0.187, 0.6882], ["O", 0.3675, 0.7998, 0.6759], ["O", 0.7162, 0.5175, 0.9381], ["Y", 0.5888, 0.7048, 0.7776], ["O", 0.6296, 0.8208, 0.7231], ["O", 0.3471, 0.2536, 0.8767], ["Y", 0.107, 0.3729, 0.8301], ["Y", 0.3969, 0.6307, 0.6425], ["Y", 0.7277, 0.9252, 0.5137], ["O", 0.1555, 0.8398, 0.7775], ["O", 0.7661, 0.0192, 0.8659], ["O", 0.0192, 0.0628, 0.8956]]}, "structure_after_r2scan_melt": {"lattice_angstrom": [[11.336, 0.0, 0.0], [0.0, 11.336, 0.0], [0.0, 0.0, 32.852]], "sites_fractional": [["Ga", 0.0023, 0.9693, 0.4379], ["Ga", 0.2666, 0.2881, 0.4356], ["Ga", 0.9795, 0.4976, 0.4295], ["Ga", 0.2655, 0.7669, 0.4494], ["Ga", 0.4811, 0.9694, 0.438], ["Ga", 0.7896, 0.262, 0.4336], ["Ga", 0.5099, 0.4711, 0.4321], ["Ga", 0.7661, 0.7721, 0.4377], ["As", 0.1304, 0.3888, 0.3888], ["As", 0.3658, 0.1236, 0.3953], ["As", 0.1311, 0.8565, 0.3932], ["As", 0.3784, 0.622, 0.399], ["As", 0.6327, 0.3574, 0.3874], ["As", 0.888, 0.1129, 0.3932], ["As", 0.6228, 0.8719, 0.3907], ["As", 0.8615, 0.6275, 0.3881], ["Ga", 0.0075, 0.2504, 0.3474], ["Ga", 0.2469, 0.9955, 0.3487], ["Ga", 0.9986, 0.7489, 0.3469], ["Ga", 0.2552, 0.5102, 0.3466], ["Ga", 0.4921, 0.2383, 0.3463], ["Ga", 0.7497, 0.9981, 0.3482], ["Ga", 0.501, 0.7434, 0.3474], ["Ga", 0.7467, 0.4954, 0.3451], ["As", 0.125, 0.125, 0.3019], ["As", 0.375, 0.375, 0.3019], ["As", 0.125, 0.625, 0.3019], ["As", 0.375, 0.875, 0.3019], ["As", 0.625, 0.125, 0.3019], ["As", 0.875, 0.375, 0.3019], ["As", 0.625, 0.625, 0.3019], ["As", 0.875, 0.875, 0.3019], ["Ga", 0.0, 0.0, 0.2588], ["Ga", 0.25, 0.25, 0.2588], ["Ga", 0.0, 0.5, 0.2588], ["Ga", 0.25, 0.75, 0.2588], ["Ga", 0.5, 0.0, 0.2588], ["Ga", 0.75, 0.25, 0.2588], ["Ga", 0.5, 0.5, 0.2588], ["Ga", 0.75, 0.75, 0.2588], ["As", 0.125, 0.375, 0.2157], ["As", 0.375, 0.125, 0.2157], ["As", 0.125, 0.875, 0.2157], ["As", 0.375, 0.625, 0.2157], ["As", 0.625, 0.375, 0.2157], ["As", 0.875, 0.125, 0.2157], ["As", 0.625, 0.875, 0.2157], ["As", 0.875, 0.625, 0.2157], ["Ga", 0.0, 0.25, 0.1725], ["Ga", 0.25, 0.0, 0.1725], ["Ga", 0.0, 0.75, 0.1725], ["Ga", 0.25, 0.5, 0.1725], ["Ga", 0.5, 0.25, 0.1725], ["Ga", 0.75, 0.0, 0.1725], ["Ga", 0.5, 0.75, 0.1725], ["Ga", 0.75, 0.5, 0.1725], ["As", 0.125, 0.125, 0.1294], ["As", 0.375, 0.375, 0.1294], ["As", 0.125, 0.625, 0.1294], ["As", 0.375, 0.875, 0.1294], ["As", 0.625, 0.125, 0.1294], ["As", 0.875, 0.375, 0.1294], ["As", 0.625, 0.625, 0.1294], ["As", 0.875, 0.875, 0.1294], ["Ga", 0.0015, 0.9974, 0.0867], ["Ga", 0.247, 0.2559, 0.0841], ["Ga", 0.0003, 0.5007, 0.0848], ["Ga", 0.2465, 0.7524, 0.0841], ["Ga", 0.4927, 0.0039, 0.0839], ["Ga", 0.7459, 0.2521, 0.0841], ["Ga", 0.5143, 0.491, 0.0848], ["Ga", 0.7482, 0.7506, 0.0844], ["As", 0.1366, 0.3919, 0.0388], ["As", 0.3537, 0.1222, 0.0366], ["As", 0.1228, 0.8794, 0.0388], ["As", 0.3854, 0.6232, 0.0447], ["As", 0.6164, 0.3603, 0.0342], ["As", 0.8858, 0.1331, 0.045], ["As", 0.637, 0.8949, 0.041], ["As", 0.8742, 0.6199, 0.0398], ["Ga", 0.0032, 0.2659, 0.0011], ["Ga", 0.1939, 0.0427, 0.9906], ["Ga", 0.9812, 0.7666, 0.9981], ["Ga", 0.2992, 0.4931, 0.9936], ["Ga", 0.456, 0.2421, 0.9861], ["Ga", 0.7869, 0.0061, 0.996], ["Ga", 0.4785, 0.7826, 0.0116], ["Ga", 0.7696, 0.4721, 0.9904], ["Y", 0.3542, 0.8248, 0.8341], ["Y", 0.1389, 0.6108, 0.6639], ["O", 0.3066, 0.0383, 0.5954], ["Y", 0.2406, 0.0122, 0.5283], ["O", 0.4645, 0.7352, 0.5693], ["O", 0.3631, 0.891, 0.4685], ["Y", 0.3165, 0.3454, 0.527], ["Y", 0.1611, 0.004, 0.7586], ["O", 0.3324, 0.397, 0.7658], ["O", 0.4104, 0.8463, 0.9688], ["O", 0.6363, 0.0393, 0.5618], ["O", 0.3852, 0.1534, 0.5226], ["O", 0.1479, 0.5484, 0.5971], ["Y", 0.7517, 0.2026, 0.5656], ["Y", 0.2682, 0.4516, 0.8988], ["O", 0.8892, 0.7366, 0.8669], ["Y", 0.5459, 0.6445, 0.515], ["Y", 0.7217, 0.3374, 0.8154], ["O", 0.7803, 0.0626, 0.942], ["O", 0.8044, 0.1809, 0.7945], ["O", 0.3743, 0.3711, 0.9659], ["Y", 0.1468, 0.1081, 0.8976], ["Y", 0.0049, 0.211, 0.5033], ["O", 0.0635, 0.7829, 0.6717], ["O", 0.0307, 0.6205, 0.8063], ["O", 0.9861, 0.2357, 0.878], ["O", 0.974, 0.9515, 0.7842], ["O", 0.3536, 0.3101, 0.5916], ["O", 0.1097, 0.4562, 0.7137], ["O", 0.8607, 0.8378, 0.5561], ["O", 0.1374, 0.8615, 0.5654], ["O", 0.6682, 0.829, 0.91], ["O", 0.1671, 0.0792, 0.8261], ["O", 0.8826, 0.3525, 0.9711], ["Y", 0.4727, 0.4861, 0.8052], ["O", 0.2705, 0.588, 0.9495], ["Y", 0.1999, 0.2011, 0.6171], ["O", 0.892, 0.3379, 0.5499], ["O", 0.5263, 0.7102, 0.7106], ["O", 0.8423, 0.088, 0.612], ["Y", 0.6871, 0.9932, 0.6409], ["O", 0.0831, 0.0328, 0.4814], ["Y", 0.3443, 0.7681, 0.7341], ["O", 0.912, 0.3606, 0.4537], ["Y", 0.3161, 0.3945, 0.7022], ["O", 0.7407, 0.5558, 0.9433], ["O", 0.4991, 0.9538, 0.6481], ["Y", 0.2003, 0.9004, 0.6388], ["Y", 0.0203, 0.4131, 0.8422], ["O", 0.7155, 0.8022, 0.6378], ["O", 0.1974, 0.8001, 0.8708], ["O", 0.4084, 0.3546, 0.4606], ["O", 0.4678, 0.4665, 0.8736], ["O", 0.7298, 0.2639, 0.4861], ["Y", 0.5004, 0.7564, 0.6363], ["O", 0.8899, 0.8616, 0.4635], ["O", 0.629, 0.4647, 0.7672], ["Y", 0.4953, 0.2686, 0.8861], ["Y", 0.4098, 0.0645, 0.7004], ["Y", 0.8563, 0.8833, 0.9125], ["O", 0.6843, 0.9439, 0.7869], ["O", 0.3681, 0.6494, 0.7936], ["Y", 0.6319, 0.2674, 0.6918], ["O", 0.2037, 0.8313, 0.7826], ["O", 0.8374, 0.489, 0.8612], ["Y", 0.2394, 0.776, 0.9329], ["Y", 0.94, 0.1556, 0.6639], ["O", 0.1981, 0.7135, 0.497], ["Y", 0.9746, 0.9913, 0.5747], ["Y", 0.8712, 0.7704, 0.6836], ["Y", 0.2715, 0.6813, 0.5654], ["O", 0.271, 0.9306, 0.7027], ["O", 0.6175, 0.5149, 0.4707], ["Y", 0.0452, 0.8169, 0.8316], ["O", 0.0417, 0.3007, 0.635], ["Y", 0.7703, 0.6644, 0.5937], ["O", 0.5038, 0.1559, 0.9419], ["Y", 0.979, 0.46, 0.599], ["Y", 0.9713, 0.338, 0.7395], ["Y", 0.1994, 0.552, 0.777], ["Y", 0.6341, 0.556, 0.7046], ["Y", 0.523, 0.0597, 0.7947], ["O", 0.8692, 0.083, 0.5271], ["O", 0.5711, 0.2949, 0.5509], ["O", 0.816, 0.3071, 0.6947], ["O", 0.2789, 0.5998, 0.7102], ["Y", 0.6153, 0.7762, 0.7721], ["O", 0.1147, 0.1452, 0.5544], ["O", 0.6083, 0.5791, 0.6341], ["O", 0.6827, 0.7659, 0.4872], ["O", 0.593, 0.1073, 0.7259], ["Y", 0.5113, 0.9384, 0.9171], ["O", 0.3117, 0.2132, 0.6746], ["Y", 0.8029, 0.4669, 0.5068], ["O", 0.1805, 0.2937, 0.483], ["O", 0.2968, 0.7294, 0.6327], ["Y", 0.9916, 0.7274, 0.5149], ["O", 0.7751, 0.6907, 0.7374], ["O", 0.8996, 0.5984, 0.6413], ["O", 0.8288, 0.9627, 0.6887], ["O", 0.9505, 0.5814, 0.476], ["O", 0.5918, 0.0345, 0.4717], ["O", 0.4547, 0.8848, 0.7731], ["O", 0.5075, 0.4127, 0.6874], ["O", 0.6882, 0.2762, 0.8794], ["Y", 0.2721, 0.2489, 0.8105], ["O", 0.4327, 0.76, 0.8923], ["Y", 0.8178, 0.0302, 0.7516], ["Y", 0.9218, 0.5872, 0.9139], ["O", 0.5052, 0.2606, 0.8193], ["Y", 0.4733, 0.1329, 0.5867], ["O", 0.6655, 0.5468, 0.5524], ["O", 0.3978, 0.5193, 0.5418], ["O", 0.0296, 0.7367, 0.9444], ["O", 0.4609, 0.9914, 0.8551], ["O", 0.8705, 0.8747, 0.981], ["O", 0.3411, 0.108, 0.7631], ["Y", 0.8283, 0.2369, 0.9193], ["Y", 0.834, 0.609, 0.8081], ["Y", 0.5441, 0.2148, 0.4876], ["O", 0.6189, 0.1951, 0.6307], ["O", 0.9903, 0.1412, 0.7281], ["O", 0.9068, 0.5876, 0.5528], ["O", 0.2204, 0.4537, 0.8345], ["O", 0.0732, 0.4804, 0.9022], ["O", 0.8754, 0.4274, 0.7868], ["O", 0.0761, 0.0465, 0.6328], ["O", 0.285, 0.2525, 0.8801], ["Y", 0.9754, 0.1207, 0.8234], ["O", 0.9829, 0.9852, 0.8754], ["O", 0.2202, 0.9778, 0.9399], ["Y", 0.5978, 0.6532, 0.8919], ["Y", 0.5221, 0.4455, 0.5916], ["Y", 0.7346, 0.9433, 0.5134], ["O", 0.0797, 0.2819, 0.7941], ["O", 0.6332, 0.6615, 0.8263], ["O", 0.0902, 0.1608, 0.9685]]}, "structure_after_r2scan": {"lattice_angstrom": [[11.336, 0.0, 0.0], [0.0, 11.336, 0.0], [0.0, 0.0, 32.852]], "sites_fractional": [["Ga", 0.9937, 0.9662, 0.4389], ["Ga", 0.2632, 0.2861, 0.4364], ["Ga", 0.9783, 0.4942, 0.4303], ["Ga", 0.2589, 0.767, 0.449], ["Ga", 0.478, 0.9623, 0.4381], ["Ga", 0.7796, 0.2668, 0.4341], ["Ga", 0.5081, 0.4702, 0.4324], ["Ga", 0.7609, 0.7632, 0.4399], ["As", 0.1282, 0.3871, 0.3898], ["As", 0.3688, 0.1231, 0.3962], ["As", 0.1279, 0.8592, 0.3936], ["As", 0.3776, 0.623, 0.3989], ["As", 0.6326, 0.3595, 0.3866], ["As", 0.8815, 0.1135, 0.3944], ["As", 0.6217, 0.8684, 0.3918], ["As", 0.8603, 0.6268, 0.3888], ["Ga", 0.0017, 0.2478, 0.3481], ["Ga", 0.2465, 0.997, 0.3491], ["Ga", 0.9978, 0.7463, 0.3469], ["Ga", 0.2556, 0.5082, 0.3472], ["Ga", 0.494, 0.2397, 0.3467], ["Ga", 0.7469, 0.999, 0.348], ["Ga", 0.4984, 0.7436, 0.3483], ["Ga", 0.7458, 0.4987, 0.3444], ["As", 0.125, 0.125, 0.3019], ["As", 0.375, 0.375, 0.3019], ["As", 0.125, 0.625, 0.3019], ["As", 0.375, 0.875, 0.3019], ["As", 0.625, 0.125, 0.3019], ["As", 0.875, 0.375, 0.3019], ["As", 0.625, 0.625, 0.3019], ["As", 0.875, 0.875, 0.3019], ["Ga", 0.0, 0.0, 0.2588], ["Ga", 0.25, 0.25, 0.2588], ["Ga", 0.0, 0.5, 0.2588], ["Ga", 0.25, 0.75, 0.2588], ["Ga", 0.5, 0.0, 0.2588], ["Ga", 0.75, 0.25, 0.2588], ["Ga", 0.5, 0.5, 0.2588], ["Ga", 0.75, 0.75, 0.2588], ["As", 0.125, 0.375, 0.2157], ["As", 0.375, 0.125, 0.2157], ["As", 0.125, 0.875, 0.2157], ["As", 0.375, 0.625, 0.2157], ["As", 0.625, 0.375, 0.2157], ["As", 0.875, 0.125, 0.2157], ["As", 0.625, 0.875, 0.2157], ["As", 0.875, 0.625, 0.2157], ["Ga", 0.0, 0.25, 0.1725], ["Ga", 0.25, 0.0, 0.1725], ["Ga", 0.0, 0.75, 0.1725], ["Ga", 0.25, 0.5, 0.1725], ["Ga", 0.5, 0.25, 0.1725], ["Ga", 0.75, 0.0, 0.1725], ["Ga", 0.5, 0.75, 0.1725], ["Ga", 0.75, 0.5, 0.1725], ["As", 0.125, 0.125, 0.1294], ["As", 0.375, 0.375, 0.1294], ["As", 0.125, 0.625, 0.1294], ["As", 0.375, 0.875, 0.1294], ["As", 0.625, 0.125, 0.1294], ["As", 0.875, 0.375, 0.1294], ["As", 0.625, 0.625, 0.1294], ["As", 0.875, 0.875, 0.1294], ["Ga", 0.0006, 0.9995, 0.0857], ["Ga", 0.2474, 0.2545, 0.0833], ["Ga", 0.0012, 0.503, 0.0839], ["Ga", 0.2471, 0.753, 0.0849], ["Ga", 0.4947, 0.0056, 0.0835], ["Ga", 0.7434, 0.2547, 0.0833], ["Ga", 0.51, 0.4928, 0.0839], ["Ga", 0.7502, 0.7492, 0.0835], ["As", 0.1374, 0.393, 0.0381], ["As", 0.3584, 0.1251, 0.0364], ["As", 0.1228, 0.8801, 0.0385], ["As", 0.3823, 0.6248, 0.0437], ["As", 0.6187, 0.3651, 0.0323], ["As", 0.8832, 0.1355, 0.0438], ["As", 0.6362, 0.8946, 0.0398], ["As", 0.8723, 0.6181, 0.0383], ["Ga", 0.0045, 0.2655, 0.9998], ["Ga", 0.1977, 0.0416, 0.9909], ["Ga", 0.9791, 0.7681, 0.9978], ["Ga", 0.2948, 0.4942, 0.992], ["Ga", 0.4607, 0.2467, 0.9851], ["Ga", 0.7866, 0.0081, 0.9949], ["Ga", 0.4818, 0.7829, 0.0087], ["Ga", 0.7715, 0.4745, 0.9897], ["Y", 0.3538, 0.8263, 0.8311], ["Y", 0.1334, 0.6157, 0.6632], ["O", 0.2936, 0.0337, 0.5943], ["Y", 0.2331, 0.0089, 0.5261], ["O", 0.4594, 0.7494, 0.5663], ["O", 0.356, 0.8902, 0.4669], ["Y", 0.3263, 0.3433, 0.5281], ["Y", 0.1558, 0.0113, 0.7558], ["O", 0.332, 0.3984, 0.7626], ["O", 0.4143, 0.8395, 0.9644], ["O", 0.6341, 0.038, 0.5658], ["O", 0.3771, 0.1436, 0.5212], ["O", 0.142, 0.5521, 0.5986], ["Y", 0.7431, 0.2107, 0.5608], ["Y", 0.2699, 0.4542, 0.8967], ["O", 0.8927, 0.7343, 0.8651], ["Y", 0.5407, 0.6296, 0.5192], ["Y", 0.7249, 0.3399, 0.8122], ["O", 0.7822, 0.0628, 0.9414], ["O", 0.8191, 0.1897, 0.7934], ["O", 0.3719, 0.373, 0.9637], ["Y", 0.1529, 0.1112, 0.8978], ["Y", 0.0026, 0.2144, 0.502], ["O", 0.0515, 0.7825, 0.6694], ["O", 0.0337, 0.6268, 0.8039], ["O", 0.9851, 0.2378, 0.8786], ["O", 0.969, 0.9568, 0.7844], ["O", 0.3486, 0.3025, 0.5926], ["O", 0.108, 0.4523, 0.715], ["O", 0.8548, 0.8403, 0.5562], ["O", 0.1248, 0.8613, 0.5646], ["O", 0.6705, 0.8284, 0.9066], ["O", 0.1694, 0.0808, 0.8278], ["O", 0.8821, 0.3509, 0.9707], ["Y", 0.4692, 0.484, 0.8018], ["O", 0.2679, 0.5889, 0.9478], ["Y", 0.1887, 0.1993, 0.615], ["O", 0.8922, 0.3418, 0.5474], ["O", 0.5167, 0.7312, 0.7068], ["O", 0.8356, 0.105, 0.6087], ["Y", 0.6883, 0.0025, 0.6353], ["O", 0.0775, 0.0324, 0.4811], ["Y", 0.3365, 0.7749, 0.7321], ["O", 0.9042, 0.3604, 0.454], ["Y", 0.3066, 0.3961, 0.6998], ["O", 0.7466, 0.5559, 0.9418], ["O", 0.497, 0.979, 0.6439], ["Y", 0.1896, 0.8996, 0.6351], ["Y", 0.0219, 0.4125, 0.8413], ["O", 0.7088, 0.8124, 0.635], ["O", 0.1983, 0.7998, 0.8695], ["O", 0.4077, 0.3523, 0.4599], ["O", 0.4756, 0.4713, 0.8716], ["O", 0.7189, 0.2632, 0.4867], ["Y", 0.4935, 0.7726, 0.6316], ["O", 0.8845, 0.8597, 0.4642], ["O", 0.6155, 0.4371, 0.7552], ["Y", 0.4982, 0.2714, 0.8844], ["Y", 0.3974, 0.0742, 0.6971], ["Y", 0.8585, 0.8831, 0.9123], ["O", 0.6823, 0.9563, 0.7804], ["O", 0.3707, 0.6499, 0.7897], ["Y", 0.6275, 0.2857, 0.6982], ["O", 0.1998, 0.8319, 0.7808], ["O", 0.8419, 0.4873, 0.8581], ["Y", 0.2366, 0.7767, 0.9322], ["Y", 0.938, 0.1519, 0.6631], ["O", 0.1918, 0.7192, 0.4979], ["Y", 0.9696, 0.9989, 0.5729], ["Y", 0.8597, 0.7769, 0.6803], ["Y", 0.2711, 0.6751, 0.5649], ["O", 0.2621, 0.9351, 0.6996], ["O", 0.6124, 0.5118, 0.4721], ["Y", 0.0486, 0.8194, 0.8296], ["O", 0.0313, 0.3042, 0.6336], ["Y", 0.7639, 0.669, 0.5922], ["O", 0.5073, 0.1589, 0.9407], ["Y", 0.9731, 0.4608, 0.5973], ["Y", 0.9749, 0.3266, 0.74], ["Y", 0.1952, 0.556, 0.774], ["Y", 0.613, 0.5732, 0.6986], ["Y", 0.5146, 0.0663, 0.7917], ["O", 0.8593, 0.086, 0.5245], ["O", 0.5515, 0.2851, 0.5475], ["O", 0.8142, 0.2557, 0.7034], ["O", 0.2727, 0.6055, 0.7092], ["Y", 0.6162, 0.7865, 0.7684], ["O", 0.1059, 0.145, 0.553], ["O", 0.5936, 0.5978, 0.6324], ["O", 0.6822, 0.7529, 0.49], ["O", 0.568, 0.1287, 0.7247], ["Y", 0.5145, 0.9356, 0.9135], ["O", 0.2955, 0.2167, 0.6734], ["Y", 0.8002, 0.4741, 0.5061], ["O", 0.1799, 0.2944, 0.485], ["O", 0.2934, 0.732, 0.6313], ["Y", 0.9883, 0.7334, 0.5161], ["O", 0.7625, 0.6938, 0.7326], ["O", 0.884, 0.6001, 0.6398], ["O", 0.8238, 0.9742, 0.6853], ["O", 0.9503, 0.5832, 0.4759], ["O", 0.5871, 0.0255, 0.4738], ["O", 0.4505, 0.8858, 0.7729], ["O", 0.4929, 0.4218, 0.6759], ["O", 0.6915, 0.2736, 0.8752], ["Y", 0.2714, 0.2509, 0.8095], ["O", 0.4437, 0.7598, 0.8861], ["Y", 0.8222, 0.0467, 0.7479], ["Y", 0.9237, 0.5885, 0.9113], ["O", 0.4972, 0.263, 0.8171], ["Y", 0.4643, 0.1268, 0.5858], ["O", 0.6632, 0.5314, 0.5562], ["O", 0.3874, 0.5216, 0.5447], ["O", 0.0268, 0.7373, 0.9446], ["O", 0.4586, 0.997, 0.8534], ["O", 0.8665, 0.8739, 0.9805], ["O", 0.3298, 0.112, 0.7618], ["Y", 0.8279, 0.2368, 0.9174], ["Y", 0.8401, 0.6127, 0.806], ["Y", 0.5356, 0.2066, 0.4853], ["O", 0.6115, 0.244, 0.6276], ["O", 0.0157, 0.1299, 0.7261], ["O", 0.9014, 0.5928, 0.5524], ["O", 0.2238, 0.4515, 0.8312], ["O", 0.0767, 0.4825, 0.8995], ["O", 0.8761, 0.4347, 0.7828], ["O", 0.0673, 0.0445, 0.6313], ["O", 0.2877, 0.2566, 0.8806], ["Y", 0.9773, 0.1165, 0.8253], ["O", 0.9863, 0.984, 0.8761], ["O", 0.2263, 0.9787, 0.9399], ["Y", 0.6013, 0.6512, 0.8868], ["Y", 0.5239, 0.4176, 0.6027], ["Y", 0.7272, 0.9391, 0.5145], ["O", 0.0775, 0.2809, 0.7949], ["O", 0.6377, 0.6508, 0.8197], ["O", 0.0936, 0.1587, 0.9681]]}, "definitions": "The barrier for holes is the channel's valence edge less the insulator's, and that for electrons is the insulator's conduction edge less the channel's. By our own rule, the glass's valence edge passes over one filled level for every 20 anions, which in oxides usually puts it 0.2 to 0.7 eV under the highest, and with nitrogen can put it further. Its conduction edge passes over up to as many empty levels that are spread over fewer than ten atoms.", "run_times": ["r²SCAN and HSE06 on the channel's crystal in our DFT code (8 atoms): 46 s on 16 vCPUs (Intel Xeon).", "melt, quench and vibrations of the glass with PET-MAD, 6 runs (100 atoms): 794 to 1,457 s each on 4 vCPUs (AMD EPYC, Intel Xeon).", "r²SCAN relaxation of the glass in our DFT code, 6 runs (100 atoms): 71 to 793 s each on 16 vCPUs (AMD EPYC, Intel Xeon).", "levels of the glass in our DFT code, once with HSE06 and twice with dielectric-dependent PBE0, 6 runs (100 atoms): 268 to 374 s each on 16 vCPUs (AMD EPYC, Intel Xeon).", "melt and quench of the insulator on the channel with PET-MAD, 4 runs (225 atoms): 524 to 1,067 s each on 16 vCPUs (AMD EPYC, Intel Xeon).", "r²SCAN dynamics of the stack in our DFT code, 156 runs (225 atoms): 724 to 4,167 s each on 16 vCPUs (AMD EPYC, Intel Xeon).", "r²SCAN relaxation of the stack in our DFT code, 8 runs (225 atoms): 212 to 365 s each on 16 vCPUs (AMD EPYC, Intel Xeon)."]}